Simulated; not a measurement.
{"formula": "InCl", "space_group": "Cmcm", "property": "band gap", "method": {"name": "HSE06, without phonons or spin–orbit coupling, but for the values that name the coupling", "program": "dft", "known_error": "In our tests on 31 oxides and halides of Zn, Cd, Ga, In, Ge, Sn or Sb, HSE06's gap was nearly always narrower than the measured one, by 0.55 eV on average."}, "notes": ["HSE06's band edges were sought on its k-mesh, at points where the ground state's bands lie at or near their edges, and where its own levels pointed to a narrower gap. So a place that symmetry doesn't fix is usually taken from those bands, and is only rough.", "Coordinates of k are in the reciprocal axes of the conventional cell."], "structure": {"cell": {"a": 4.187, "b": 12.122, "c": 4.434}, "sites": [["In", "4c", 0, 0.1075, 0.25], ["Cl", "4c", 0, 0.3395, 0.25]], "relaxed_in": "r²SCAN+rVV10", "starting_structure": "a calculated one from the Materials Project"}, "values": {"band_gap_eV": 1.44, "gap_type": "indirect", "valence_top_at": "near k = (0.52, 0.02, 0)", "conduction_bottom_at": "near k = (0, 1, 0.33)", "least_direct_gap_eV": 1.57, "least_direct_gap_at": "near k = (0.47, 0, 0)", "band_gap_with_spin_orbit_eV": 1.42}, "ground_state": {"method": "r²SCAN+rVV10", "program": "dft", "energy_above_hull_meV_per_atom": 7, "band_gap_eV": 1.11, "magnetic_order": "none"}, "notes_on_the_results": {"notes": ["The gap with spin–orbit coupling is HSE06's, less the 0.02 eV that the coupling takes from the gap in r²SCAN on this structure."]}, "run_times": {"this_property": ["HSE06 single point with band energies (4 atoms, 144 k-points, bands at 3 k-points): 11 s on 16 vCPUs (AMD EPYC).", "r²SCAN single point, 2 runs (4 atoms): 4 s (100 k-points) and 6 s (324 k-points) on 4 vCPUs (AMD EPYC).", "r²SCAN single point with band energies, 3 runs (4 atoms, 100 k-points): from 4 s (bands at 31 k-points) to 6 s (bands at 106 k-points) on 4 vCPUs (AMD EPYC), summing to 15 s.", "r²SCAN+SOC single point with band energies (4 atoms, 100 k-points, with a search for the band edges over many further k-points): 6 s on 16 vCPUs (AMD EPYC).", "Together these used 6.2 vCPU-minutes.", "Of these, the runs added for a study of the band edges with spin–orbit coupling (methods run: r²SCAN, r²SCAN+SOC) used 3.3 vCPU-minutes.", "A calculation may also rest on runs that weren't added for it."]}}